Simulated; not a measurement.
{"formula": "SrCa3IrO6", "space_group": "C2", "property": "surface energy and band edges", "of": {"face": "(0 1 0)", "terminations": ["2 Sr, with 2 O at 0.09 Å beneath it as cut", "Ca2O2, with Ca at 0.25 Å beneath it as cut"]}, "method": {"name": "r²SCAN on a slab, with HSE06 for the band edges that are marked so", "program": "dft", "known_error": "Magnets with a gap are untested, and on ten faces of other crystals ionisation energies were on average 0.8 eV too low in r²SCAN and 0.4 eV off in HSE06, and up to 1.7 and 1.1 too low."}, "notes": ["The slab was started in the crystal's magnetic order, and no other was tried at the face.", "The band edges given are the crystal's own.", "The surface stress is rough: in our test on one face of a metal, it went from 0.8 to 1.9 N/m with the mesh and the thickness.", "The moments are sizes, for each element's outermost atoms, however deep those lie. Each is within a sphere whose radius is about 0.4 of its atom's shortest bond, so a change in that bond at the face changes the value by that alone.", "The cut breaks 16.5 Ca–O (2.38 to 2.87 Å) and 9.9 Sr–O (2.58 to 2.72 Å) bonds per nm², for the two new faces together.", "The slab's two sides differ, so its energy and stress are their means, and any pair of numbers is in the order of the terminations.", "The slab's atoms weren't shaken in DFT, so any distortion that orders the orbitals at the face may have been missed. In our tests with a U on six faces whose ions have a choice of orbitals, shaking lowered two surface energies, by 12 and 23%.", "The slab is bare and stoichiometric. A learned potential (PET-OMat) chose its cut and starting positions, from which r²SCAN relaxed it, with its middle held. A reconstruction may have been missed.", "The values leave out spin–orbit coupling.", "The remaining notes are on the crystal's structure and ground state.", "The magnetic orders were compared without spin–orbit coupling, which is strong on Ir, and can change which is lowest.", "r²SCAN can choose the wrong magnetic order, or give one to a crystal that really has none."], "caution": "Some of these results are doubtful; see the notes after them.", "values": {"mean_surface_energy_J_per_m2": 0.92, "ionisation_energy_eV": [2.36, 3.32], "electron_affinity_eV": [2.07, 3.03], "ionisation_energy_hse06_eV": [3.01, 4.32], "electron_affinity_hse06_eV": [1.44, 2.76], "work_function_eV": [2.21, 3.18], "mean_tensile_surface_stress_averaged_over_directions_N_per_m": -0.2, "outer_atoms_move_out_from_slab_middle_A": [{"Sr": -0.17}, {"O": -0.09, "Ca": -0.32}], "moment_within_spheres_of_topmost_atoms_μB": [{"Ir": 0.45}, {"Ir": 0.44}], "their_moment_within_spheres_in_the_crystal_μB": [{"Ir": 0.46}, {"Ir": 0.46}]}, "structure": {"cell": {"a": 9.153, "b": 9.657, "c": 6.613, "beta": 90.58}, "sites": [["Sr", "4c", 0.1855, 0, 0.1335], ["Ca", "2a", 0, 0.3285, 0], ["Ca", "2a", 0, 0.6819, 0], ["Ca", "2b", 0, 0.1802, 0.5], ["Ca", "2b", 0, 0.5343, 0.5], ["Ca", "4c", 0.1826, 0.8577, 0.6359], ["Ir", "4c", 0.2469, 0.6812, 0.2536], ["O", "4c", 0.0639, 0.79, 0.3059], ["O", "4c", 0.0719, 0.0693, 0.7936], ["O", "4c", 0.1236, 0.5092, 0.1778], ["O", "4c", 0.1289, 0.3501, 0.6674], ["O", "4c", 0.2429, 0.751, 0.9609], ["O", "4c", 0.2484, 0.1201, 0.4559]], "relaxed_in": "r²SCAN", "starting_structure": "a calculated one from the Materials Project", "slab": {"atoms": 132, "thickness_A": 29.0, "surface_cell": {"a": 6.61, "b": 9.15, "gamma": 90.6}}}, "ground_state": {"method": "r²SCAN", "program": "dft", "energy_above_hull_meV_per_atom": 31, "magnetic_order": "antiferromagnetic", "kind_of_order_is_decided_in_this_method": false}, "notes_on_the_results": {"notes": ["The slab has next to no gap. That may be because its faces have states of their own or charge passes between them, but also because its d or f electrons have filled other orbitals than in the crystal, so all its values are doubtful.", "HSE06 was run on a mesh that is coarse for a slab with no gap, so its band edges are less sure.", "The remaining notes are on the crystal's structure and ground state.", "The ground state's band edges weren't searched for again with spin–orbit coupling, so its gap with that may be too wide.", "Without a U, the gap in r²SCAN of a compound with moments on an open d shell can be several times too narrow."]}, "run_times": {"this_property": ["The learned potential PET-OMat, first guess at the structure, which DFT may not use (44 atoms): 10 s on 4 vCPUs (AMD EPYC).", "The learned potential PET-OMat, screening and relaxations of candidate slabs, 5 runs: from 13 s (at most 96 atoms) to 11 min (at most 200 atoms, 9 faces) on 16 vCPUs (AMD EPYC), summing to 20 min.", "r²SCAN single point, 17 runs (spin-polarised): from 48 s (88 atoms, 6 k-points, cell with vacuum) to 46 min (220 atoms, 9 k-points, cell with vacuum) on 16 vCPUs, summing to 2.3 h.", "r²SCAN single point (132 atoms, 54 k-points, spin-polarised, cell with vacuum): 12 min on 32 vCPUs (AMD EPYC).", "r²SCAN relaxation in a fixed cell, 6 runs (spin-polarised, cell with vacuum): from 2.4 min (132 atoms, 4 k-points, 8 steps) to 19 min (220 atoms, 4 k-points, 5 steps) on 16 vCPUs, summing to 47 min.", "r²SCAN single point with band energies, 5 runs (spin-polarised): from 35 s (44 atoms, 16 k-points, bands at 1 k-point) to 22 min (220 atoms, 9 k-points, bands at 14 k-points, cell with vacuum) on 16 vCPUs, summing to 41 min.", "HSE06 single point with band energies (44 atoms, 16 k-points, bands at 2 k-points, spin-polarised): 2.0 min on 32 vCPUs (Intel Xeon).", "HSE06 single point (88 atoms, 6 k-points, spin-polarised, cell with vacuum): 22 min on 16 vCPUs (Intel Xeon).", "HSE06 single point, 2 runs (spin-polarised, cell with vacuum): 5.7 min (88 atoms, 6 k-points) and 20 min (132 atoms, 4 k-points) on 32 vCPUs.", "Together these used 92 vCPU-hours.", "These runs were for 4 cuts of its faces together."]}}